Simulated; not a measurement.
{"formula": "CH5N3", "space_group": "P2_12_12_1", "property": "Bader charges", "method": {"name": "r²SCAN+rVV10, with Bader's analysis of the density", "program": "our DFT code", "known_error": "In our tests on over 100 crystals, our DFT code's and VASP's mean charges of an element differed by 0.01 e in the median, and by about 0.3 e at most, in perchlorates, where our DFT code's match a calculation with all the electrons."}, "notes": ["Sites are numbered by element in the order of the structure's list, and are given only where an element's atoms differ by 0.05 e or more.", "A Bader charge is not an oxidation state: in a salt it's usually smaller, and in an alloy it also counts how the atoms share the space.", "Our own script averages the atoms' charges, and gives any maximum of the density on a bond between two like atoms of a non-metal or metalloid to those atoms.", "The remaining notes are on the crystal's structure and ground state.", "In a crystal of molecules, the gap in r²SCAN+rVV10 was typically 35 to 45% narrower than by G₀W₀ in our tests."], "values": {"mean_charges_e": {"C": 1.71, "H": 0.49, "N": -1.38}, "charges_of_unlike_sites_e": {"H1": 0.44, "H2": 0.5, "H3": 0.49, "H4": 0.5, "H5": 0.5, "N1": -1.49, "N2": -1.42, "N3": -1.23}, "mean_basin_volumes_Å3": {"C": 7.6, "H": 2.6, "N": 17.5}}, "structure": {"cell": {"a": 6.363, "b": 6.463, "c": 7.135}, "sites": [["C", "4a", 0.2364, 0.0197, 0.2108], ["H", "4a", 0.1023, 0.1536, 0.8728], ["H", "4a", 0.1096, 0.5802, 0.9151], ["H", "4a", 0.1406, 0.5158, 0.4246], ["H", "4a", 0.181, 0.4106, 0.0834], ["H", "4a", 0.2203, 0.3437, 0.5889], ["N", "4a", 0.1078, 0.1462, 0.172], ["N", "4a", 0.1237, 0.1194, 0.7344], ["N", "4a", 0.2323, 0.5347, 0.0031]], "relaxed_in": "r²SCAN+rVV10", "starting_structure": "a calculated one from the Materials Project"}, "ground_state": {"method": "r²SCAN+rVV10", "program": "our DFT code", "energy_above_hull_meV_per_atom": 85, "magnetic_order": "none"}, "run_times": {"this_property": ["Our DFT code, r²SCAN+rVV10 single point with Bader charges (36 atoms, 128 k-points): 21 s on 16 vCPUs (Intel Xeon)."]}}